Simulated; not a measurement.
{"formula": "C4H12N4O6", "space_group": "C2/c", "property": "orbital make-up of the electronic states", "method": {"name": "r²SCAN+rVV10, with Löwdin's projections of the states", "program": "our DFT code", "known_error": "In our tests on 61 crystals, our DFT code and VASP agreed within 0.05 eV on a centre and 1 point on a share nine times in ten, but another choice of orbitals often changes a share by 10 to 60% of itself, and typically moves a centre by 0.1 eV, or by 0.3 for an early metal's d and 0.7 for a metal's p."}, "notes": ["Our DFT code projects the states on free atoms' orbitals, made orthogonal by Löwdin's method, and our own script averages over energy, so counts and shares are approximate.", "A shell's centre is the mean energy of the middle 80% of its filled states, over all its element's atoms, and its marks are the means around their 10% and 90% points. Its count includes its share of the bonds, so a formally empty shell has one too.", "Energies are from the valence-band top, and states are counted down to −12 eV. A shell may have gaps between its marks, so its centre is a mean and needn't be a level. Weight in a distant band can pull a mark far out, and the centre too.", "The shares of the highest filled and the lowest empty state are means over any states that are degenerate with them. Those within 0.3 eV can differ, since a flatter band nearby can outweigh that state.", "The rest of the states lies in shells that aren't named, such as most elements' outer s, or in no orbital, as between the atoms.", "The remaining notes are on the crystal's structure and ground state.", "In a crystal of molecules, the gap in r²SCAN+rVV10 was typically 35 to 45% narrower than by G₀W₀ in our tests."], "caution": "Some of these results are doubtful; see the notes after them.", "values": {"filled_shells": {"C 2p": {"electrons_per_atom": 2.9, "centre_eV": -5.14, "lower_mark_eV": -8.9, "upper_mark_eV": -3.2}, "H 1s": {"electrons_per_atom": 0.6, "centre_eV": -5.77, "lower_mark_eV": -10.3, "upper_mark_eV": -3.3}, "O 2p": {"electrons_per_atom": 4.5, "centre_eV": -2.87, "lower_mark_eV": -8.0, "upper_mark_eV": -0.3}, "N 2p": {"electrons_per_atom": 2.7, "centre_eV": -7.29, "lower_mark_eV": -9.9, "upper_mark_eV": -3.9}}, "shares_within_0.3_eV_of_the_valence_band_top_percent": {"O 2p": 97, "N 2p": 1, "C 2p": 1, "the rest": 1}, "shares_within_0.3_eV_of_the_conduction_band_bottom_percent": {"O 2p": 55, "N 2p": 37, "H 1s": 2, "C 2p": 1, "the rest": 6}, "shares_of_the_highest_filled_state_percent": {"O 2p": 94, "N 2p": 3, "C 2p": 2, "H 1s": 1, "the rest": 1}, "shares_of_the_lowest_empty_state_percent": {"O 2p": 53, "N 2p": 36, "H 1s": 3, "C 2p": 1, "the rest": 7}}, "structure": {"cell": {"a": 14.353, "b": 5.811, "c": 11.765, "beta": 118.67}, "sites": [["C", "8f", 0.1677, 0.1847, 0.3733], ["C", "8f", 0.2413, 0.1636, 0.6103], ["H", "8f", 0.0837, 0.1055, 0.4683], ["H", "8f", 0.0962, 0.2312, 0.2851], ["H", "8f", 0.1222, 0.3841, 0.4833], ["H", "8f", 0.1841, 0.0025, 0.3692], ["H", "8f", 0.2207, 0.1966, 0.6866], ["H", "8f", 0.2399, 0.5181, 0.3895], ["O", "8f", 0.028, 0.0888, 0.6268], ["O", "8f", 0.0462, 0.46, 0.643], ["O", "8f", 0.1115, 0.3084, 0.9575], ["N", "8f", 0.0119, 0.7131, 0.3951], ["N", "8f", 0.1461, 0.2146, 0.4842]], "relaxed_in": "r²SCAN+rVV10", "starting_structure": "a measured one from the Crystallography Open Database"}, "ground_state": {"method": "r²SCAN+rVV10", "program": "our DFT code", "energy_above_hull_meV_per_atom": 434, "magnetic_order": "none"}, "notes_on_the_results": {"notes": ["What a shell has below the lowest energy that is counted, as in the 2s bands of N, O and F, is left out, so its count can be short. That limit may run through a band here, so the marks and centres of H 1s may depend on it.", "The remaining notes are on the crystal's structure and ground state.", "Its volume ends 7% smaller than in the measured structure from which it began. The calculation leaves out thermal and zero-point expansion."]}, "run_times": {"this_property": ["Our DFT code, r²SCAN+rVV10 single point with density of states (52 atoms, 5×5×5 k-mesh, 11×11×11 k-mesh for the density of states): 1.9 min on 16 vCPUs (AMD EPYC)."]}}